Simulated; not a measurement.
{"formula": "NiAuO2", "space_group": "R-3m", "property": "electric field gradients and quadrupole couplings", "method": {"name": "r²SCAN+U (U = 2.4 eV on Ni)", "program": "our DFT code", "known_error": "These runs use our DFT code's usual PAW data, as the ground state did."}, "notes": ["The gradients are for atoms at rest. Vzz is the tensor's principal value of largest size. A coupling is the size of eQVzz/h, for the isotope's tabulated quadrupole moment Q (Stone, IAEA, INDC(NDS)-0833, 2021).", "Spin–orbit coupling is left out, which can move the gradients at and beside Au. In our tests it moved some heavy elements' by next to nothing, and Bi's in Bi₂Se₃ by over half.", "The gradients are those of the magnetic state, whose order, uneven filling of the orbitals or slight distortion can give a site a gradient or an asymmetry that the structure's symmetry forbids. Where it makes a site's atoms differ, the largest is given. An NQR line leaves out the hyperfine field of that order, which would split it.", "The remaining notes are on the crystal's structure and ground state.", "r²SCAN+U can choose the wrong magnetic order, or give one to a crystal that really has none."], "caution": "Some of these results are doubtful; see the notes after them.", "structure": {"cell": {"a": 2.98, "c": 18.051}, "sites": [["Ni", "3a", 0, 0, 0], ["Au", "3b", 0, 0, 0.5], ["O", "6c", 0, 0, 0.3892]], "relaxed_in": "r²SCAN+U (U = 2.4 eV on Ni)", "starting_structure": "a calculated one from the Materials Project"}, "values": {"sites": {"Ni": {"Vzz_1e21_V_per_m2": 0.48, "asymmetry": 0.0, "isotope": "61Ni", "quadrupole_coupling_size_MHz": 1.88, "highest_NQR_line_MHz": 0.941}, "Au": {"Vzz_1e21_V_per_m2": -27.3, "asymmetry": 0.0, "Vzz_axis": "along c (towards a neighbouring O)", "isotope": "197Au", "quadrupole_coupling_size_MHz": 361, "highest_NQR_line_MHz": 181}, "O": {"Vzz_1e21_V_per_m2": 6.22, "asymmetry": 0.0, "isotope": "17O", "quadrupole_coupling_size_MHz": 3.85, "highest_NQR_line_MHz": 1.16}}}, "ground_state": {"method": "r²SCAN+U", "program": "our DFT code", "energy_above_hull_meV_per_atom": 0, "magnetic_order": "ferromagnetic", "kind_of_order_is_decided_in_this_method": false}, "notes_on_the_results": {"notes": ["By Löwdin's projections in our DFT code, Au's d orbitals hold 9.38 electrons, and dxy + dx²−y² − (dxz + dyz)/2 − dz² is +0.46, with z along the axis of Vzz. These counts move charge from anions to cations, so they compare only between sites with like neighbours, and to about 0.03 electron. A positive imbalance makes Vzz more positive, but uneven p orbitals, which aren't counted, often outweigh it.", "The gradient at Au is less sure than the known error says. Those of linear gold(I) were 11 to 38% too small, and those of square-planar gold(III) up to 1.9 mm/s off, most of all where the measured one is near zero.", "The gradient at Ni is less sure than the known error says. In our repeats of gradients over 0.3 × 10²¹ V/m² that passed our other checks, our DFT code's and VASP's sizes differed by over a quarter at 17 of 48 sites of Ni, against 4% of the sites of most other elements.", "At Ni and O, a coarser mesh of k-points may change the gradient by up to a quarter, or by 0.04 × 10²¹ V/m² where it is small.", "The remaining notes are on the crystal's structure and ground state.", "The magnetic order is undecided, since the lowest states are too close to rank with confidence.", "The electrons with a U may settle in several states, and this is the lowest that a search found in this cell.", "The crystal comes out as a metal with its U, which suits insulators: a U favours moments, and an order of charges or orbitals that would open a gap can be missed."]}, "run_times": {"this_property": ["Our DFT code, r²SCAN+U single point with electric field gradients (4 atoms, 25,600 k-points, spin-polarised): 49 s on 16 vCPUs (Intel Xeon).", "Our DFT code, r²SCAN+U single point with electric field gradients on a coarser k-mesh as a check (4 atoms, 10,584 k-points, spin-polarised): 72 s on 4 vCPUs (Intel Xeon).", "Our DFT code, r²SCAN+U single point (4 atoms, 5,324 k-points, spin-polarised): 26 s on 16 vCPUs (AMD EPYC).", "Together these used 25 vCPU-minutes."]}}